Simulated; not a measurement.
{"material": "NiAl(110) on ZrN(001) (rock salt structure)", "family": "metal films on conducting carbides and nitrides", "design": {"metal": "NiAl(110)", "substrate": "ZrN(001)"}, "interface": "NiAl(110) on ZrN(001) (rock salt structure)", "metal_structure": "caesium chloride", "model": "A clean film on a clean face, at 0 K. It is strained to a common cell with at least six of its atoms to a layer, and never to a smaller one or a multiple of that, even where the two lattices match, so it usually meets the face at many different sites. The work of adhesion is the work to part them, or twice the metal's surface energy if that is less. The contact angle follows from it by the Young–Dupré equation.", "method": "r²SCAN+rVV10 with PAW at 450 eV, in the DFT code. The learned potential PET-MAD searched for the face's reconstruction and the film's placing, and DFT relaxed the lowest that it found, with the ceramic's lower half held and the film's outer layers rigid. There is no dipole correction. Each material's crystal and surface energy, and an insulator's band edges, were calculated once beforehand, and aren't among this design's timed runs.", "check_against_measurements": {"summary": "The work of adhesion was compared with published wetting, mostly read at second hand (Samsonov 1980, Xiao 1996, Nicholas 1998, Frage 2002, and others). Nearly all is of liquid drops, whose works were divided by 0.78, the median ratio of the liquids' measured tensions to the calculated surface energies. Only six pairs on these crystals were scored, too few for a verdict. Changes between Ag, Cu, Co and Ni on TiN were 0.89 J/m² off, against 1.68 for predicting none. The one change of substrate was 2.7 J/m² off, against a single doubtful angle for Co on ZrN, so the least change is supported only for a change of metal. On TiN and TiC, Ag, Cu, Co and Sn came out 0.5 to 1.2 J/m² too high. Pairs that reacted in the laboratory or were disputed were left out, though some are allowed here, such as Co on TiC. The angle was not scored, and the height is unchecked. Those six are all on the rock salt structure. Two that were found later, Cu on Mo₂C and Ag on Ti₂SnC, were missed by 0.1 and 0.2 J/m². The second was calculated to wet fully, so its value is just twice silver's surface energy. The other structures are unchecked, as are films of Sb, Bi and compounds.", "properties": {"work of adhesion": {"bar": "missed, with an error in a change of 1.30 J/m² where at most 0.45 was allowed, on 4 independent changes where 8 were needed", "least_change_taken_as_resolved": "1.5 J/m²"}}}, "warnings": ["The film is perfectly ordered, and none of its elements is let gather at a face. Its contact angle is only formal."], "work_of_adhesion_J_per_m2": 2.35, "work_to_part_J_per_m2": 2.35, "work_to_part_before_sides_relax_J_per_m2": 3.66, "work_to_part_by_PET_MAD_J_per_m2": 1.47, "given_back_as_sides_relax_J_per_m2": {"film": 0.57, "ceramic": 0.73}, "contact_angle_degrees": 80, "metal_surface_energy_J_per_m2": 2.0, "ceramic_surface_energy_mean_of_both_faces_J_per_m2": 1.92, "first_layer_above_highest_ceramic_atom_angstrom": 2.39, "first_layer_to_nearest_ceramic_atom": {"Al–Zr": {"least_angstrom": 2.82, "mean_angstrom": 2.97, "film_atoms": 8, "film_atoms_near_the_least": 7, "near_means_within_angstrom": 0.35}, "Al–N": {"least_angstrom": 2.52, "mean_angstrom": 3.07, "film_atoms": 8, "film_atoms_near_the_least": 3, "near_means_within_angstrom": 0.35}, "Ni–Zr": {"least_angstrom": 2.58, "mean_angstrom": 2.77, "film_atoms": 8, "film_atoms_near_the_least": 8, "near_means_within_angstrom": 0.35}, "Ni–N": {"least_angstrom": 1.98, "mean_angstrom": 2.97, "film_atoms": 8, "film_atoms_near_the_least": 2, "near_means_within_angstrom": 0.35}}, "in_the_top_angstrom_of_a_cell_of_the_bare_face": "1 N and 1 Zr", "area_angstrom2": 94.3, "film_principal_strains": [0.0405, -0.019], "angle_as_laid_between_film_shortest_in_plane_bond_and_face_shortest_repeat_degrees": 24.4, "k_mesh": [4, 2, 1], "crystals": ["NiAl is indexed in Pm-3m, with a = 2.857 Å, as DFT relaxed it. It started from the Crystallography Open Database's entry 9008802, which PET-MAD relaxed first."], "structure_relaxed_by_PET_MAD": {"cell_angstrom": [[3.237, 6.473, 0.0], [-12.946, 3.237, 0.0], [0.0, 0.0, 26.74]], "elements": ["Zr", "Zr", "Zr", "Zr", "Zr", "Zr", "Zr", "Zr", "Zr", "N", "N", "N", "N", "N", "N", "N", "N", "N", "Zr", "Zr", "Zr", "Zr", "Zr", "Zr", "Zr", "Zr", "Zr", "N", "N", "N", "N", "N", "N", "N", "N", "N", "Zr", "Zr", "Zr", "Zr", "Zr", "Zr", "Zr", "Zr", "Zr", "N", "N", "N", "N", "N", "N", "N", "N", "N", "Zr", "Zr", "Zr", "Zr", "Zr", "Zr", "Zr", "Zr", "Zr", "N", "N", "N", "N", "N", "N", "N", "N", "N", "Al", "Al", "Al", "Al", "Al", "Al", "Al", "Al", "Ni", "Ni", "Ni", "Ni", "Ni", "Ni", "Ni", "Ni", "Al", "Al", "Al", "Al", "Al", "Al", "Al", "Al", "Ni", "Ni", "Ni", "Ni", "Ni", "Ni", "Ni", "Ni", "Al", "Al", "Al", "Al", "Al", "Al", "Al", "Al", "Ni", "Ni", "Ni", "Ni", "Ni", "Ni", "Ni", "Ni", "Al", "Al", "Al", "Al", "Al", "Al", "Al", "Al", "Ni", "Ni", "Ni", "Ni", "Ni", "Ni", "Ni", "Ni"], "positions_angstrom": [[-8.092, 4.854, 5.649], [-8.092, 8.091, 5.649], [-4.855, 4.854, 5.649], [-4.855, 8.091, 5.649], [-1.618, 4.854, 5.649], [-4.855, 1.618, 5.649], [-11.328, 4.854, 5.649], [1.618, 4.854, 5.649], [-1.618, 1.618, 5.649], [-9.709, 6.472, 5.5], [-9.709, 9.709, 5.5], [-6.473, 6.472, 5.5], [-9.709, 3.236, 5.5], [-3.236, 6.472, 5.5], [-6.473, 3.236, 5.5], [0.0, 3.236, 5.5], [0.0, 6.472, 5.5], [-3.236, 3.236, 5.5], [-9.71, 3.236, 7.828], [-9.71, 6.473, 7.828], [-6.473, 3.236, 7.828], [-6.473, 6.473, 7.828], [-3.236, 3.236, 7.828], [-3.236, 6.473, 7.828], [0.0, 0.0, 7.828], [0.0, 3.236, 7.828], [0.0, 6.473, 7.828], [-8.091, 4.855, 7.828], [-8.091, 8.091, 7.828], [-4.855, 4.855, 7.828], [-4.855, 8.091, 7.828], [-1.618, 4.855, 7.828], [-4.855, 1.618, 7.828], [-11.328, 4.855, 7.828], [1.618, 4.855, 7.828], [-1.618, 1.618, 7.828], [-8.107, 4.873, 10.139], [-8.091, 8.093, 10.144], [-4.859, 4.867, 10.091], [-4.871, 8.117, 10.11], [-1.619, 4.852, 10.099], [-4.854, 1.625, 10.1], [-11.312, 4.839, 10.137], [1.634, 4.832, 10.109], [-1.615, 1.608, 10.091], [-9.704, 6.469, 10.25], [0.007, -0.009, 10.231], [-6.475, 6.484, 10.231], [-9.71, 3.243, 10.249], [-3.226, 6.484, 10.203], [-6.467, 3.25, 10.209], [-0.002, 3.225, 10.208], [-0.006, 6.464, 10.204], [-3.234, 3.238, 10.217], [-9.664, 3.218, 12.666], [-9.754, 6.494, 12.661], [-6.439, 3.28, 12.482], [-6.422, 6.469, 12.545], [-3.234, 3.239, 12.498], [-3.252, 6.511, 12.462], [3.191, 6.482, 12.542], [-0.03, 3.197, 12.481], [0.019, 6.438, 12.465], [-8.07, 4.875, 12.421], [-8.09, 8.093, 12.469], [-4.83, 4.873, 12.28], [-4.833, 8.116, 12.29], [-1.62, 4.853, 12.338], [-4.845, 1.622, 12.334], [-11.345, 4.837, 12.408], [1.601, 4.833, 12.289], [-1.635, 1.602, 12.282], [-3.624, 5.999, 15.279], [-4.048, 8.771, 15.18], [-8.093, 8.085, 14.842], [-4.56, 11.601, 14.941], [-8.397, 11.028, 14.971], [-12.572, 10.166, 15.284], [-8.902, 13.864, 15.183], [-0.004, 9.7, 15.338], [-1.545, 4.85, 14.345], [-1.688, 8.091, 14.333], [-5.899, 6.986, 15.225], [-2.299, 10.651, 15.166], [-6.303, 9.828, 15.314], [-10.293, 9.177, 15.221], [-6.646, 12.81, 15.312], [-10.656, 11.984, 15.154], [-1.623, 6.461, 17.154], [-2.048, 9.229, 17.138], [-6.087, 8.431, 17.228], [-2.479, 12.067, 17.192], [-6.475, 11.319, 17.224], [-10.472, 10.569, 17.189], [-10.1, 7.733, 17.227], [-10.904, 13.402, 17.135], [-0.242, 11.1, 17.284], [-3.879, 7.421, 17.261], [-7.912, 6.66, 17.154], [-4.275, 10.269, 17.184], [-8.275, 9.5, 17.157], [-12.312, 8.738, 17.26], [-8.677, 12.366, 17.188], [0.236, 8.296, 17.287], [-3.642, 6.057, 19.22], [-4.047, 8.889, 19.22], [-8.093, 8.08, 19.22], [-4.452, 11.721, 19.22], [-8.497, 10.912, 19.22], [-12.543, 10.103, 19.22], [-8.902, 13.744, 19.22], [-0.001, 9.698, 19.22], [-1.417, 5.046, 19.22], [-1.822, 7.878, 19.22], [-5.868, 7.069, 19.22], [-2.226, 10.71, 19.22], [-6.272, 9.901, 19.22], [-10.318, 9.092, 19.22], [-6.677, 12.733, 19.22], [-10.722, 11.924, 19.22], [-1.62, 6.462, 21.24], [-2.024, 9.294, 21.24], [-6.07, 8.485, 21.24], [-2.429, 12.126, 21.24], [-6.474, 11.317, 21.24], [-10.52, 10.508, 21.24], [-10.115, 7.676, 21.24], [-10.925, 13.339, 21.24], [-0.204, 11.114, 21.24], [-3.845, 7.473, 21.24], [-7.89, 6.664, 21.24], [-4.249, 10.305, 21.24], [-8.295, 9.496, 21.24], [-12.341, 8.687, 21.24], [-8.7, 12.328, 21.24], [0.201, 8.282, 21.24]]}, "structure_relaxed_by_DFT": {"cell_angstrom": [[3.237, 6.473, 0.0], [-12.946, 3.237, 0.0], [0.0, 0.0, 26.74]], "elements": ["Zr", "Zr", "Zr", "Zr", "Zr", "Zr", "Zr", "Zr", "Zr", "N", "N", "N", "N", "N", "N", "N", "N", "N", "Zr", "Zr", "Zr", "Zr", "Zr", "Zr", "Zr", "Zr", "Zr", "N", "N", "N", "N", "N", "N", "N", "N", "N", "Zr", "Zr", "Zr", "Zr", "Zr", "Zr", "Zr", "Zr", "Zr", "N", "N", "N", "N", "N", "N", "N", "N", "N", "Zr", "Zr", "Zr", "Zr", "Zr", "Zr", "Zr", "Zr", "Zr", "N", "N", "N", "N", "N", "N", "N", "N", "N", "Al", "Al", "Al", "Al", "Al", "Al", "Al", "Al", "Ni", "Ni", "Ni", "Ni", "Ni", "Ni", "Ni", "Ni", "Al", "Al", "Al", "Al", "Al", "Al", "Al", "Al", "Ni", "Ni", "Ni", "Ni", "Ni", "Ni", "Ni", "Ni", "Al", "Al", "Al", "Al", "Al", "Al", "Al", "Al", "Ni", "Ni", "Ni", "Ni", "Ni", "Ni", "Ni", "Ni", "Al", "Al", "Al", "Al", "Al", "Al", "Al", "Al", "Ni", "Ni", "Ni", "Ni", "Ni", "Ni", "Ni", "Ni"], "positions_angstrom": [[-8.092, 4.854, 5.649], [-8.092, 8.091, 5.649], [-4.855, 4.854, 5.649], [-4.855, 8.091, 5.649], [-1.618, 4.854, 5.649], [-4.855, 1.618, 5.649], [-11.328, 4.854, 5.649], [1.618, 4.854, 5.649], [-1.618, 1.618, 5.649], [-9.709, 6.472, 5.5], [-9.709, 9.709, 5.5], [-6.473, 6.472, 5.5], [-9.709, 3.236, 5.5], [-3.236, 6.472, 5.5], [-6.473, 3.236, 5.5], [0.0, 3.236, 5.5], [0.0, 6.472, 5.5], [-3.236, 3.236, 5.5], [-9.71, 3.236, 7.828], [-9.71, 6.473, 7.828], [-6.473, 3.236, 7.828], [-6.473, 6.473, 7.828], [-3.236, 3.236, 7.828], [-3.236, 6.473, 7.828], [0.0, 0.0, 7.828], [0.0, 3.236, 7.828], [0.0, 6.473, 7.828], [-8.091, 4.855, 7.828], [-8.091, 8.091, 7.828], [-4.855, 4.855, 7.828], [-4.855, 8.091, 7.828], [-1.618, 4.855, 7.828], [-4.855, 1.618, 7.828], [-11.328, 4.855, 7.828], [1.618, 4.855, 7.828], [-1.618, 1.618, 7.828], [-8.102, 4.876, 10.136], [-8.091, 8.09, 10.15], [-4.866, 4.872, 10.092], [-4.871, 8.116, 10.111], [-1.618, 4.845, 10.114], [-4.856, 1.627, 10.115], [-11.318, 4.832, 10.135], [1.634, 4.829, 10.11], [-1.607, 1.6, 10.091], [-9.708, 6.468, 10.221], [0.002, -0.011, 10.216], [-6.476, 6.482, 10.216], [-9.712, 3.24, 10.221], [-3.235, 6.481, 10.183], [-6.472, 3.249, 10.195], [-0.002, 3.222, 10.195], [-0.002, 6.464, 10.183], [-3.237, 3.236, 10.191], [-9.675, 3.218, 12.656], [-9.749, 6.491, 12.657], [-6.445, 3.274, 12.508], [-6.41, 6.462, 12.598], [-3.237, 3.236, 12.489], [-3.246, 6.503, 12.468], [3.172, 6.482, 12.596], [-0.029, 3.195, 12.506], [0.01, 6.44, 12.468], [-8.082, 4.884, 12.359], [-8.092, 8.089, 12.394], [-4.838, 4.86, 12.253], [-4.846, 8.124, 12.265], [-1.618, 4.863, 12.326], [-4.856, 1.606, 12.325], [-11.338, 4.823, 12.356], [1.608, 4.819, 12.265], [-1.636, 1.611, 12.253], [-3.649, 5.984, 15.25], [-4.053, 8.743, 15.155], [-8.094, 8.086, 14.913], [-4.548, 11.597, 14.997], [-8.404, 11.042, 15.003], [-12.545, 10.179, 15.252], [-8.9, 13.893, 15.157], [-0.003, 9.702, 15.306], [-1.551, 4.843, 14.309], [-1.691, 8.097, 14.308], [-5.919, 6.955, 15.181], [-2.297, 10.664, 15.128], [-6.292, 9.813, 15.232], [-10.272, 9.21, 15.18], [-6.658, 12.827, 15.232], [-10.659, 11.974, 15.125], [-1.622, 6.463, 17.082], [-2.052, 9.221, 17.077], [-6.1, 8.426, 17.161], [-2.493, 12.053, 17.148], [-6.475, 11.319, 17.152], [-10.46, 10.585, 17.147], [-10.088, 7.74, 17.162], [-10.901, 13.415, 17.078], [-0.268, 11.095, 17.251], [-3.905, 7.409, 17.222], [-7.92, 6.655, 17.125], [-4.305, 10.24, 17.154], [-8.268, 9.511, 17.124], [-12.284, 8.755, 17.223], [-8.646, 12.398, 17.156], [0.261, 8.306, 17.25], [-3.644, 6.06, 19.166], [-4.048, 8.892, 19.166], [-8.094, 8.082, 19.166], [-4.453, 11.724, 19.166], [-8.499, 10.914, 19.166], [-12.544, 10.105, 19.166], [-8.903, 13.746, 19.166], [-0.003, 9.701, 19.166], [-1.419, 5.048, 19.166], [-1.823, 7.88, 19.166], [-5.869, 7.071, 19.166], [-2.228, 10.712, 19.166], [-6.273, 9.903, 19.166], [-10.319, 9.094, 19.166], [-6.678, 12.735, 19.166], [-10.724, 11.926, 19.166], [-1.621, 6.464, 21.187], [-2.026, 9.296, 21.187], [-6.071, 8.487, 21.187], [-2.43, 12.128, 21.187], [-6.476, 11.319, 21.187], [-10.521, 10.51, 21.187], [-10.117, 7.678, 21.187], [-10.926, 13.342, 21.187], [-0.205, 11.117, 21.187], [-3.846, 7.476, 21.187], [-7.892, 6.666, 21.187], [-4.251, 10.308, 21.187], [-8.296, 9.498, 21.187], [-12.342, 8.689, 21.187], [-8.701, 12.33, 21.187], [0.2, 8.285, 21.187]]}, "notes_on_the_results": {"warnings": ["The ceramic's top, from which the height is taken, is at its highest Zr, and 0.21 Å above the bare face's. Of the atoms in its outer 1 Å, 9 of 9 Zr have risen by 0.16 to 0.35 Å and 6 of 9 N have sunk by 0.12 to 0.20 Å. The rest have kept their heights within 0.1 Å."]}, "run_times": ["search of a film's placings with PET-MAD (136 atoms): 104 s on 16 vCPUs (AMD EPYC).", "r²SCAN+rVV10 relaxation of a slab, 5 runs (64 to 136 atoms): 50 to 412 s each on 16 vCPUs (AMD EPYC)."]}